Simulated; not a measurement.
{"material": "amorphous Y₃₆Zr₃₅La₂₉ oxide", "nominal_atomic_percent": {"La": 10.84, "O": 62.62, "Y": 13.46, "Zr": 13.08}, "how_its_cells_were_made": "The learned potential PET-MAD-S 1.6 cooled 6 melts of about 99 atoms (starting temperature 4100 to 4500 K) at 90 to 290 K/ps, with its pressure corrected to DFT's, to 45% of their starting temperature, and then to 300 K in a few ps. VASP, in r²SCAN+rVV10 without spin, then relaxed each glass's atoms and volume at 0 K. Springs kept the hot anions from pairing. So fast a quench leaves more disorder than a real glass has, and the composition may really crystallise or unmix.", "cell": "Number 5 of 6. One cell's values scatter about the glass's.", "atoms_in_the_cell": {"La": 11, "O": 62, "Y": 13, "Zr": 13}, "structure": {"method": "A learned potential's quench, last relaxed in r²SCAN+rVV10 by our DFT code.", "cubic_cell_side_angstrom": 11.34, "positions_angstrom": {"La": [[5.22, 6.07, 2.04], [2.72, 7.37, 5.04], [10.0, 2.87, 3.14], [2.31, 1.21, 7.89], [10.13, 10.95, 9.1], [3.1, 6.87, 10.11], [1.47, 1.24, 1.03], [9.19, 5.49, 5.92], [9.33, 7.25, 2.81], [4.56, 11.3, 5.23], [7.3, 8.64, 10.86]], "O": [[11.17, 9.02, 2.73], [11.03, 0.42, 2.35], [1.01, 3.1, 2.97], [2.59, 9.2, 3.47], [2.9, 5.25, 5.87], [4.02, 2.6, 5.58], [1.18, 8.03, 10.94], [6.88, 1.12, 9.32], [7.43, 6.62, 1.3], [8.92, 3.13, 5.42], [3.6, 9.31, 9.89], [6.28, 1.41, 0.84], [8.62, 3.36, 1.24], [4.25, 9.03, 5.77], [1.72, 3.33, 8.85], [2.38, 10.26, 1.04], [5.57, 10.18, 0.64], [9.62, 8.34, 0.44], [9.84, 5.18, 3.74], [10.21, 2.03, 10.37], [7.14, 10.23, 5.78], [10.02, 5.05, 10.95], [6.3, 3.84, 3.79], [3.31, 5.3, 0.52], [2.51, 0.57, 10.22], [8.01, 6.54, 9.81], [2.63, 0.9, 3.17], [4.32, 2.12, 9.1], [5.53, 9.76, 3.39], [1.23, 3.57, 0.21], [10.33, 8.46, 8.53], [0.05, 6.61, 6.35], [0.98, 2.99, 6.0], [2.4, 7.75, 7.54], [6.06, 7.4, 7.13], [0.04, 1.26, 8.08], [8.3, 1.07, 3.72], [8.61, 9.74, 2.95], [6.61, 4.67, 6.92], [10.47, 3.98, 7.8], [8.46, 11.05, 0.45], [4.69, 4.95, 9.07], [6.42, 1.59, 6.5], [3.63, 3.91, 3.03], [5.44, 7.5, 9.72], [0.88, 5.77, 9.36], [3.78, 2.17, 0.67], [4.9, 6.62, 4.29], [5.99, 4.23, 0.95], [7.8, 9.87, 8.96], [5.7, 1.26, 3.5], [9.0, 0.51, 7.04], [10.8, 0.99, 4.94], [2.29, 0.48, 5.63], [1.53, 6.25, 2.78], [11.32, 10.7, 11.13], [5.0, 10.89, 7.79], [8.22, 7.28, 4.79], [7.36, 3.85, 9.89], [11.2, 9.57, 5.64], [3.83, 7.83, 1.29], [1.08, 10.15, 8.41]], "Y": [[10.56, 7.05, 10.17], [3.31, 3.59, 10.33], [8.12, 1.84, 11.02], [6.1, 2.95, 8.3], [4.89, 4.66, 5.39], [1.51, 8.14, 1.77], [4.45, 8.79, 7.92], [1.24, 4.93, 7.26], [1.0, 10.78, 4.04], [6.99, 11.13, 2.3], [6.29, 8.26, 5.09], [9.22, 10.69, 4.99], [4.83, 0.51, 10.52]], "Zr": [[10.46, 2.12, 6.59], [2.33, 2.41, 4.55], [11.19, 3.69, 9.86], [7.06, 11.16, 7.64], [4.09, 9.64, 1.95], [2.01, 4.55, 1.94], [1.81, 10.0, 10.3], [6.37, 6.08, 8.62], [10.08, 10.23, 1.38], [5.23, 2.7, 2.03], [7.12, 2.3, 4.78], [0.43, 8.46, 7.21], [7.98, 4.94, 0.13]]}}, "density": {"method": "The volume that VASP's r²SCAN+rVV10 gave after the learned potential's quench.", "known_error": "It was 4% from the measured density (root mean square) in 45 oxide glasses and dense films.", "g_per_cm3": 5.54}, "thermal_conductivity": {"method": "Calculated by the harmonic theory of Allen and Feldman, in r²SCAN+rVV10 without spin, by our plane-wave PAW DFT code. That relaxed the cell's atoms again at its volume, to 0.003 eV/Å, and found its force constants by perturbation theory, at 500 eV and Γ. They were interpolated to 4×4×4 wavevectors, with the long-ranged forces of the Born charges. A mode's diffusivity sums its couplings to the others by the heat flux, and we gave that sum's delta function a Gaussian's standard deviation of 0.98 meV, which is four spacings of the lower half of the modes. The modes have Bose–Einstein statistics, and the structure is frozen at every temperature. Anharmonicity, the long free paths of sound waves, any electrons' heat and a film's interfaces are left out.", "known_error": "It usually reads low, and it failed its check on films. For about 55 bulk oxide glasses at room temperature, it gave a median 0.8 of the measured value, and 0.65 to 1.1 for eight in ten. About a quarter of those were measured as diffusivities, which we multiplied by our own heat capacities. For 19 oxide and nitride films the median was 0.8 too, but that range was 0.5 to 1.6, and it predicted the changes between one laboratory's films no better than assuming none. In–Zn and In–Ga–Zn oxides read 0.45 to 0.75, and no oxide of Hf or Zr could be checked. Other temperatures are nearly unchecked, and the cold values can be much lower still, as Si₃N₄'s was at 100 K.", "cautions": ["Some of these results are doubtful; see the notes after them."], "at_300_k_w_per_m_k": 0.826, "along_x_y_and_z_at_300_k_w_per_m_k": [0.789, 0.9, 0.79], "by_temperature_w_per_m_k": {"100 K": 0.442, "150 K": 0.6, "200 K": 0.706, "250 K": 0.778, "300 K": 0.826, "400 K": 0.884, "500 K": 0.914, "600 K": 0.932}, "notes_on_the_results": {"cautions": ["In this cell, some interpolated modes away from Γ are imaginary, and are left out.", "In this cell, halving or doubling the Gaussian changes the value at 100 K by 11%."]}}, "dielectric_response": {"method": "Perturbation theory in r²SCAN+rVV10 by our DFT code, on a shifted 2×2×2 mesh, with the ions' part from the harmonic modes at Γ. One soft mode can dominate that part in a cell.", "known_error": "These weren't themselves checked against measurements. In 356 oxide cells both constants were a median 2% above those of a method in VASP, whose static constant erred by about 25% against measured oxides. That one was 1.6 to 1.8 times too high for five of nine films with much La or Zr, and only 0.4 to 0.6 of the four highest measured constants, those of Nb₂O₅, SrTa₂O₆, LaLuO₃ and a bismuth borate.", "electronic_dielectric_constant": 4.2, "static_dielectric_constant": 23.4, "mean_born_charges_e": {"La": 4.14, "O": -2.54, "Y": 3.78, "Zr": 4.83}}, "notes_on_the_results": {"remarks": ["1 of the 6 melts showed Bragg peaks at first, and ended amorphous only when cooled again, faster."]}, "run_times": ["r²SCAN+rVV10 relaxation, perturbation theory with a field and Allen–Feldman sums in our DFT code (99 atoms): 715 s on 16 vCPUs (AMD EPYC)."]}